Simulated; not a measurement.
{"formula": "RbEu(SO4)2", "space_group": "C2/c", "property": "phonon spectrum", "method": {"name": "harmonic phonons by finite displacements in r²SCAN", "program": "The DFT code for the forces and phonopy 4.13 for the interpolation, with our own scripts for the force constants and sums", "known_error": "In our tests of r²SCAN on magnetic insulators, mostly with a U, the highest optical frequency at Γ, without any longitudinal shift, was typically 1% from the measured one and at worst 35% (17 crystals), and the entropy, which lacks the spins' part, up to 22% too low (4)."}, "notes": ["The force constants are from frozen waves at 6 distinct wavevectors, on a superlattice that is at least 10 Å across.", "The LO–TO splitting is from Born charges and ε∞ found by perturbation theory with PBEsol+U, on the crystal as relaxed in PBEsol+U, with a U of 8.8 eV on Eu, so the longitudinal modes and the highest frequency are less sure than the rest.", "The optical frequencies at Γ are without the shift of the longitudinal modes.", "The sums over the modes are given whether or not the crystal survives to each temperature, and leave out anharmonicity, thermal expansion and the spins' part.", "An instability between the calculated wavevectors could be missed, as could a weak one to a uniform strain.", "The Debye temperature is that of a Debye spectrum with the same mean frequency, and can lie far from the usual one, which rests on the sound waves.", "The dispersion's lines are in the reciprocal axes of the conventional cell, and run from Γ up to the wave that doubles the primitive cell. A point with * is interpolated, which is least sure for the lowest branches, and can make a real mode imaginary. At ζ = 0 the longitudinal modes have their shift for that direction.", "Wavevectors q are in the reciprocal axes of the conventional cell.", "The remaining notes are on the crystal's structure and ground state.", "r²SCAN puts Eu's filled 4f levels too high, which narrows the gap of a compound of divalent Eu or closes it, and its volume can be 5% too small. It also binds trivalent Eu too weakly, by about 0.6 eV for each Eu atom beyond its usual error, in our test against measurement.", "Beside the open 4f shell of trivalent Ce, Eu or Yb, the gap in r²SCAN usually opens at the 4f levels, and was 4 to 8 times too narrow in our tests on five oxides.", "r²SCAN can choose the wrong magnetic order, or give one to a crystal that really has none."], "caution": "The crystal's structure or ground state is in some doubt; see the notes after the results.", "structure": {"cell": {"a": 13.48, "b": 5.395, "c": 9.569, "beta": 102.47}, "sites": [["Rb", "4c", 0.25, 0.25, 0], ["Eu", "4e", 0, 0.1733, 0.25], ["S", "8f", 0.0867, 0.2655, 0.612], ["O", "8f", 0.0221, 0.1959, 0.9092], ["O", "8f", 0.1061, 0.4928, 0.1848], ["O", "8f", 0.1169, 0.2792, 0.4724], ["O", "8f", 0.1443, 0.0654, 0.7017]], "relaxed_in": "r²SCAN", "starting_structure": "a calculated one from the Materials Project"}, "values": {"has_imaginary_modes": false, "highest_frequency_cm-1": 1211, "optical_frequencies_at_gamma_cm-1": [57, 58, 63, 75, 77, 79, 80, 85, 92, 98, 119, 130, 144, 145, 150, 159, 165, 170, 171, 172, 179, 185, 189, 192, 196, 198, 205, 206, 207, 218, 221, 224, 231, 434, 434, 438, 441, 461, 468, 473, 492, 579, 580, 587, 591, 597, 602, 609, 609, 634, 634, 642, 650, 982, 982, 983, 985, 1071, 1074, 1076, 1079, 1091, 1095, 1101, 1112, 1113, 1114, 1129, 1179], "highest_longitudinal_frequency_at_gamma_cm-1": 1211, "frequencies_at_zone_boundary_cm-1": {"q = (1, 0, 0)": [30, 30, 48, 54, 56, 58, 68, 70, 80, 83, 89, 99, 100, 122, 130, 141, 143, 145, 161, 167, 168, 171, 172, 184, 187, 194, 195, 196, 203, 203, 210, 211, 215, 217, 223, 233, 431, 434, 437, 445, 461, 468, 474, 494, 579, 580, 587, 589, 596, 599, 609, 610, 633, 644, 648, 652, 981, 982, 982, 985, 1069, 1073, 1074, 1080, 1086, 1095, 1099, 1116, 1117, 1131, 1145, 1184], "q = (0, 0, 1/2)": [34, 34, 46, 46, 58, 58, 67, 67, 77, 77, 88, 88, 115, 115, 146, 146, 156, 156, 163, 163, 167, 167, 181, 181, 190, 190, 192, 192, 200, 200, 213, 213, 218, 218, 240, 240, 436, 436, 439, 439, 464, 464, 486, 486, 582, 582, 595, 595, 601, 601, 609, 609, 634, 634, 646, 646, 982, 982, 983, 983, 1076, 1076, 1078, 1078, 1095, 1095, 1112, 1112, 1123, 1123, 1179, 1179], "q = (1, 0, 1/2)": [46, 46, 54, 54, 56, 56, 62, 62, 77, 77, 87, 87, 118, 118, 142, 142, 151, 151, 161, 161, 165, 165, 179, 179, 192, 192, 198, 198, 200, 200, 212, 212, 215, 215, 234, 234, 434, 434, 441, 441, 464, 464, 487, 487, 582, 582, 589, 589, 597, 597, 609, 609, 639, 639, 647, 647, 982, 982, 983, 983, 1070, 1070, 1079, 1079, 1087, 1087, 1115, 1115, 1133, 1133, 1165, 1165], "q = (1/2, 1/2, 1/2)": [54, 58, 60, 68, 70, 71, 72, 78, 80, 85, 88, 94, 112, 115, 122, 124, 150, 152, 165, 167, 168, 170, 181, 181, 190, 192, 196, 200, 206, 207, 210, 210, 223, 226, 230, 230, 426, 427, 443, 444, 466, 468, 483, 486, 581, 582, 588, 589, 597, 597, 613, 613, 636, 637, 643, 644, 981, 982, 983, 983, 1070, 1074, 1079, 1081, 1094, 1099, 1100, 1104, 1127, 1128, 1183, 1189], "q = (1/2, 1/2, 0)": [56, 58, 60, 66, 71, 74, 79, 79, 84, 87, 89, 96, 106, 122, 130, 136, 139, 139, 143, 165, 165, 176, 182, 185, 189, 194, 198, 202, 204, 206, 213, 217, 218, 223, 226, 235, 423, 430, 442, 450, 459, 467, 484, 487, 580, 584, 588, 592, 593, 599, 610, 616, 636, 636, 644, 644, 980, 982, 982, 984, 1069, 1074, 1076, 1081, 1089, 1092, 1110, 1117, 1124, 1126, 1170, 1200]}, "dispersion_cm-1": {"(ζ, 0, 0)": {"ζ = 0": [0, 0, 0, 57, 58, 63, 75, 77, 79, 80, 85, 98, 108, 119, 131, 144, 145, 150, 159, 169, 170, 171, 172, 185, 189, 192, 196, 198, 200, 205, 206, 208, 218, 221, 224, 231, 434, 434, 438, 441, 461, 468, 474, 492, 579, 581, 587, 591, 597, 602, 609, 609, 634, 642, 648, 650, 981, 982, 983, 985, 1074, 1076, 1078, 1079, 1095, 1099, 1101, 1112, 1113, 1129, 1144, 1179], "ζ = 1/2*": [16, 20, 37, 52, 56, 63, 73, 73, 80, 80, 88, 99, 104, 120, 130, 143, 144, 146, 161, 168, 168, 171, 172, 186, 187, 194, 196, 197, 199, 202, 209, 210, 217, 219, 224, 232, 433, 434, 438, 443, 461, 468, 474, 493, 579, 580, 588, 589, 597, 600, 609, 609, 633, 643, 648, 651, 981, 982, 982, 985, 1072, 1075, 1076, 1079, 1090, 1097, 1100, 1114, 1115, 1131, 1145, 1182], "ζ = 1": [30, 30, 48, 54, 56, 58, 68, 70, 80, 83, 89, 99, 100, 122, 130, 141, 143, 145, 161, 167, 168, 171, 172, 184, 187, 194, 195, 196, 203, 203, 210, 211, 215, 217, 223, 233, 431, 434, 437, 445, 461, 468, 474, 494, 579, 580, 587, 589, 596, 599, 609, 610, 633, 644, 648, 652, 981, 982, 982, 985, 1069, 1073, 1074, 1080, 1086, 1095, 1099, 1116, 1117, 1131, 1145, 1184]}, "(0, ζ, 0)": {"ζ = 0": [0, 0, 0, 57, 58, 65, 75, 78, 80, 80, 85, 92, 98, 122, 130, 144, 145, 151, 159, 165, 170, 171, 179, 185, 186, 189, 193, 196, 198, 206, 207, 218, 221, 223, 224, 270, 434, 434, 438, 445, 461, 468, 473, 493, 579, 580, 591, 595, 597, 605, 609, 609, 633, 634, 650, 650, 981, 982, 983, 985, 1071, 1076, 1079, 1083, 1091, 1095, 1101, 1113, 1114, 1129, 1176, 1211], "ζ = 1/2*": [55, 59, 59, 66, 72, 76, 77, 78, 84, 87, 88, 96, 107, 122, 131, 136, 137, 138, 144, 164, 166, 176, 182, 185, 189, 193, 199, 202, 204, 206, 213, 216, 218, 223, 225, 235, 423, 430, 442, 449, 459, 467, 484, 487, 580, 584, 588, 590, 595, 599, 610, 616, 635, 637, 644, 645, 980, 982, 982, 984, 1069, 1074, 1075, 1081, 1088, 1095, 1107, 1118, 1121, 1130, 1169, 1200], "ζ = 1": [30, 30, 48, 54, 56, 58, 68, 70, 80, 83, 89, 99, 100, 122, 130, 141, 143, 145, 161, 167, 168, 171, 172, 184, 187, 194, 195, 196, 203, 203, 210, 211, 215, 217, 223, 233, 431, 434, 437, 445, 461, 468, 474, 494, 579, 580, 587, 589, 596, 599, 609, 610, 633, 644, 648, 652, 981, 982, 982, 985, 1069, 1073, 1074, 1080, 1086, 1095, 1099, 1116, 1117, 1131, 1145, 1184]}, "(0, 0, ζ)": {"ζ = 0": [0, 0, 0, 58, 58, 63, 76, 77, 79, 80, 85, 92, 104, 119, 144, 145, 150, 157, 159, 170, 170, 171, 172, 183, 185, 189, 192, 196, 198, 205, 206, 218, 221, 224, 231, 253, 434, 436, 438, 441, 461, 468, 475, 492, 579, 587, 591, 596, 597, 602, 609, 609, 633, 634, 642, 650, 981, 982, 983, 985, 1074, 1076, 1078, 1079, 1095, 1101, 1112, 1113, 1113, 1129, 1179, 1182], "ζ = 1/4*": [16, 24, 37, 52, 57, 63, 70, 72, 78, 79, 85, 91, 108, 121, 145, 145, 152, 156, 160, 167, 168, 170, 176, 185, 188, 189, 191, 196, 198, 201, 210, 216, 220, 221, 234, 248, 435, 437, 438, 441, 462, 466, 479, 491, 580, 585, 593, 596, 598, 602, 609, 609, 634, 634, 643, 649, 981, 982, 983, 985, 1075, 1077, 1078, 1079, 1095, 1098, 1112, 1113, 1118, 1127, 1179, 1180], "ζ = 1/2": [34, 34, 46, 46, 58, 58, 67, 67, 77, 77, 88, 88, 115, 115, 146, 146, 156, 156, 163, 163, 167, 167, 181, 181, 190, 190, 192, 192, 200, 200, 213, 213, 218, 218, 240, 240, 436, 436, 439, 439, 464, 464, 486, 486, 582, 582, 595, 595, 601, 601, 609, 609, 634, 634, 646, 646, 982, 982, 983, 983, 1076, 1076, 1078, 1078, 1095, 1095, 1112, 1112, 1123, 1123, 1179, 1179]}}, "density_of_states": {"bin_width_cm-1": 100, "percent_of_modes": [17, 22, 11, 0, 11, 8, 9, 0, 0, 6, 8, 8, 0]}, "mean_frequency_cm-1": 463, "mean_frequency_by_element_cm-1": {"Rb": 72, "Eu": 120, "S": 672, "O": 503}, "debye_temperature_of_the_mean_frequency_K": 889, "widest_gap_cm-1": 328, "branch_groups": [{"branches": 36, "range_cm-1": [0, 270], "kinetic_energy_percent": {"O": 55, "Rb": 17, "Eu": 17, "S": 11}}, {"branches": 4, "range_cm-1": [423, 450], "kinetic_energy_percent": {"O": 100}}, {"branches": 4, "range_cm-1": [459, 494], "kinetic_energy_percent": {"O": 99}}, {"branches": 8, "range_cm-1": [578, 616], "kinetic_energy_percent": {"O": 78, "S": 22}}, {"branches": 4, "range_cm-1": [632, 652], "kinetic_energy_percent": {"O": 79, "S": 21}}, {"branches": 4, "range_cm-1": [980, 985], "kinetic_energy_percent": {"O": 99}}, {"branches": 12, "range_cm-1": [1068, 1211], "kinetic_energy_percent": {"O": 56, "S": 44}}], "zero_point_energy_meV_per_atom": 86.2, "vibrational_free_energy_meV_per_atom": {"50 K": 86, "100 K": 83, "200 K": 72, "298 K": 53, "600 K": -36, "1000 K": -205}, "vibrational_entropy_J_per_K_mol_atoms": {"50 K": 2.6, "100 K": 7.2, "200 K": 15.0, "298 K": 21.1, "600 K": 34.6, "1000 K": 46.2}, "isochoric_heat_capacity_J_per_K_mol_atoms": {"50 K": 4.5, "100 K": 8.9, "200 K": 13.7, "298 K": 16.8, "600 K": 21.6, "1000 K": 23.5}, "isochoric_specific_heat_at_298_K_J_per_g_K": 0.468, "mean_on_site_force_constant_N_per_m": {"Rb": 29, "Eu": 182, "S": 1193, "O": 352}, "rms_displacement_along_one_axis_at_298_K_Å": {"Rb": 0.147, "Eu": 0.103, "S": 0.1, "O": 0.122}, "rms_displacement_along_one_axis_at_0_K_Å": {"Rb": 0.055, "Eu": 0.036, "S": 0.044, "O": 0.063}, "rms_displacement_by_axis_at_298_K_Å": {"Rb": {"a": 0.13, "b": 0.154, "c": 0.156}, "Eu": {"a": 0.109, "b": 0.091, "c": 0.108}, "S": {"a": 0.108, "b": 0.093, "c": 0.098}, "O": {"a": 0.126, "b": 0.116, "c": 0.122}}}, "ground_state": {"method": "r²SCAN", "program": "dft", "energy_above_hull_meV_per_atom": 0, "magnetic_order": "ferromagnetic", "kind_of_order_is_decided_in_this_method": false}, "notes_on_the_results": {"notes": ["The zone's boundary is listed only where a wave doubles the cell. The softest mode there has 46% of its kinetic energy on Eu, 36% on O and 18% on S, and moves the atoms mostly along b.", "The forces are those of its calculated ferromagnetic order at 0 K.", "The remaining notes are on the crystal's structure and ground state.", "Learned potentials relaxed some other structures of this formula and put them higher, and DFT didn't calculate them, so one may still be lower.", "Its Eu has a moment of about 6 μB, which marks it as trivalent, or nearly so. The real trivalent ion has no moment in its ground state, since its orbital moment, which is left out here, cancels its spin. r²SCAN also puts its one empty majority-spin 4f level at or just above the Fermi level, which closes any real gap or makes it far too narrow.", "The magnetic order is undecided, since the lowest states are too close to rank with confidence."]}, "run_times": {"this_property": ["r²SCAN single point, 172 runs (spin-polarised): from 40 s (24 atoms, 192 k-points) to 13 min (48 atoms, 96 k-points) on 16 vCPUs, summing to 8.7 h.", "PBEsol+U single point, 4 runs (24 atoms, spin-polarised): from 12 s (16 k-points, light settings) to 26 s (30 k-points) on 4 vCPUs (AMD EPYC), summing to 76 s.", "PBEsol+U single point (24 atoms, 120 k-points, spin-polarised): 29 s on 16 vCPUs (AMD EPYC).", "PBEsol+U search for the lowest filling of the orbitals, 2 runs (24 atoms, 9 k-points, spin-polarised, light settings): 18 to 68 s each on 4 vCPUs (AMD EPYC).", "PBEsol+U relaxation (24 atoms, 30 k-points, spin-polarised, 6 steps): 18 s on 16 vCPUs (AMD EPYC).", "PBEsol+U single point with band energies, 2 runs (24 atoms, 120 k-points, spin-polarised): 28 s (bands at 78 k-points) and 33 s (bands at 27 k-points) on 16 vCPUs (AMD EPYC).", "PBEsol+U DFPT permittivity and Born charges with their ground state (24 atoms, 50 k-points, 72-point k-mesh for the field's response in a reduced basis, spin-polarised): 5.4 min on 16 vCPUs (AMD EPYC).", "phonopy, phonon spectrum and thermal properties from given force constants (24 atoms): 35 s on 4 vCPUs (Intel Xeon).", "phonopy, phonon density of states from given force constants (24 atoms): 13 s on 4 vCPUs (Intel Xeon).", "phonopy, phonon dispersion from given force constants (24 atoms): 2 s on 4 vCPUs (Intel Xeon).", "Together these used 142 vCPU-hours."]}}